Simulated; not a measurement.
{"formula": "KFeCr2O8", "space_group": "C2/m", "property": "band gap and magnetic moments under pressure", "method": {"name": "r²SCAN+U (U = 2.5 eV on Fe and 1 eV on Cr), from cells of slightly less and more volume with the shape and atoms relaxed, at 0 K", "program": "dft", "known_error": "In our tests of r²SCAN on nine mostly stiff crystals without moments, the gap's dE/d ln V was on average 1.0 eV from the measured one and its dE/dP 7 meV per GPa, though a soft crystal's error per GPa can be many times that, and those tests say nothing of a magnet's slopes."}, "notes": ["The remaining notes are on the crystal's structure and ground state.", "In our tests on oxides, the gap in r²SCAN with a U missed measured ones by 0.5 eV on average, and was about as often too wide as too narrow.", "r²SCAN+U can choose the wrong magnetic order, or give one to a crystal that really has none."], "caution": "Some of these results are doubtful; see the notes after them.", "values": {"gap_slope_with_pressure_meV_per_GPa": 16.4, "gap_slope_with_log_volume_eV": -0.41, "least_direct_gap_slope_with_log_volume_eV": -0.41, "log_moment_slope_with_log_volume": 0.03, "hydrostatic_bulk_modulus_GPa": 25.0}, "structure": {"cell": {"a": 8.64, "b": 5.496, "c": 7.682, "beta": 94.9}, "sites": [["K", "2a", 0, 0, 0], ["Fe", "2c", 0, 0, 0.5], ["Cr", "4i", 0.3743, 0, 0.7074], ["O", "4i", 0.2284, 0, 0.5568], ["O", "4i", 0.3152, 0, 0.8986], ["O", "8j", 0.0191, 0.2513, 0.3156]], "relaxed_in": "r²SCAN+U (U = 2.5 eV on Fe and 1 eV on Cr)", "starting_structure": "a calculated one from the Materials Project"}, "ground_state": {"method": "r²SCAN+U", "program": "dft", "energy_above_hull_meV_per_atom": 0, "band_gap_eV": 2.23, "magnetic_order": "antiferromagnetic"}, "notes_on_the_results": {"notes": ["With 2% less and more volume (steps of 0.02 in ln V), and the shape and atoms relaxed, in the same magnetic order, the pressure changes by +0.52 and −0.48 GPa, which is a bulk modulus of 25.0 GPa. Each 1% of volume changes a by 0.53%, b by 0.01% and c by 0.41%, and the angles too.", "The r²SCAN+U gap changes by +7 meV when squeezed and by −9 meV when stretched, so dE/d ln V is −0.41 eV and dE/dP is 16.4 meV per GPa.", "The gap stays direct, so the least direct gap has nearly the same slope.", "The integral of the spin density's size, which is 0.40 μB per atom, changes by −0.06% when squeezed and by +0.06% when stretched, so d ln m/d ln V is 0.03.", "A slope of under 1 eV in the volume is within the method's error, so even its sign is unsure."]}, "run_times": {"this_property": ["r²SCAN+U relaxation in a fixed cell, 9 runs (24 atoms, 120 k-points, spin-polarised): from 25 s (2 steps) to 63 s (3 steps) on 16 vCPUs, summing to 7.0 min.", "r²SCAN+U single point with band energies, 3 runs (24 atoms, 120 k-points, bands at 56 k-points, spin-polarised): 23 to 30 s each on 16 vCPUs (AMD EPYC), summing to 78 s.", "Together these used 2.2 vCPU-hours."]}}